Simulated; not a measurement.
{"formula": "Y2Ru3Ge", "space_group": "R-3m", "property": "electric field gradients and quadrupole couplings", "method": {"name": "r²SCAN", "program": "dft", "known_error": "In our tests on 74 crystals, none a known magnet or with a U, 83 quadrupole couplings lay typically 10% from the measured ones, but small ones can be far off, and in four salts with nearly degenerate d orbitals Fe's Mössbauer splittings were mostly 1.6 to 3 times too large."}, "notes": ["The gradients are for atoms at rest. Vzz is the tensor's principal value of largest size. A coupling is the size of eQVzz/h, for the isotope's tabulated quadrupole moment Q (Stone, IAEA, INDC(NDS)-0833, 2021).", "The gradients are those of the magnetic state, whose order, uneven filling of the orbitals or slight distortion can give a site a gradient or an asymmetry that the structure's symmetry forbids. Where it makes a site's atoms differ, the largest is given. An NQR line leaves out the hyperfine field of that order, which would split it.", "The remaining notes are on the crystal's structure and ground state.", "r²SCAN can give a metal moments that are too large, or that the real one lacks, and can choose the wrong order."], "caution": "Some of these results are doubtful; see the notes after them.", "structure": {"cell": {"a": 5.437, "c": 12.531}, "sites": [["Y", "6c", 0, 0, 0.3752], ["Ru", "9d", 0.5, 0, 0.5], ["Ge", "3a", 0, 0, 0]], "relaxed_in": "r²SCAN", "starting_structure": "a calculated one from the Alexandria database"}, "values": {"sites": {"Y": {"Vzz_1e21_V_per_m2": -1.24, "asymmetry": 0.0}, "Ru": {"Vzz_1e21_V_per_m2": 6.41, "asymmetry": 0.92, "isotope": "101Ru", "quadrupole_coupling_size_MHz": 71.3, "highest_NQR_line_MHz": 19.1}, "Ge": {"Vzz_1e21_V_per_m2": -6.2, "asymmetry": 0.0, "Vzz_axis": "along c", "isotope": "73Ge", "quadrupole_coupling_size_MHz": 29.4, "highest_NQR_line_MHz": 4.9}}}, "ground_state": {"method": "r²SCAN", "program": "dft", "energy_above_hull_meV_per_atom": 85, "magnetic_order": "ferromagnetic", "kind_of_order_is_decided_in_this_method": false}, "notes_on_the_results": {"notes": ["By Löwdin's projections, Ge's p orbital along the axis of Vzz holds 1.05 electrons, and the two across it 1.00 each on average. These counts move charge from anions to cations, so they compare only between sites with like neighbours, and to about 0.03 electron. In our tests an imbalance of under 0.2 electron followed the gradient poorly.", "At Y and Ru, a coarser mesh of k-points may change the gradient by up to a quarter, or by 0.04 × 10²¹ V/m² where it is small.", "Where the asymmetry is near 1, Vzz's sign and axis say little.", "The remaining notes are on the crystal's structure and ground state.", "The magnetic order is undecided, since the lowest states are too close to rank with confidence.", "The ground state leaves out spin–orbit coupling, which is strong on Ru, and can change or remove the moments, and with them the order and any gap."]}, "run_times": {"this_property": ["r²SCAN single point with electric field gradients, 2 runs (6 atoms, spin-polarised): 55 s (12×12×12 k-mesh) and 2.0 min (16×16×16 k-mesh) on 16 vCPUs (Intel Xeon).", "r²SCAN single point (6 atoms, 1,024 k-points, spin-polarised): 1.8 min on 4 vCPUs (Intel Xeon).", "Together these used 54 vCPU-minutes."]}}